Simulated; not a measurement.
{"formula": "Sr2Pt4CuSb3", "space_group": "P-4m2", "property": "orbital make-up of the electronic states", "method": {"name": "r²SCAN, with Löwdin's projections of the states", "program": "our DFT code", "known_error": "In our tests on 61 crystals, our DFT code and VASP agreed within 0.05 eV on a centre and 1 point on a share nine times in ten, but another choice of orbitals often changes a share by 10 to 60% of itself, and typically moves a centre by 0.1 eV, or by 0.3 for an early metal's d and 0.7 for a metal's p."}, "notes": ["Our DFT code projects the states on free atoms' orbitals, made orthogonal by Löwdin's method, and our own script averages over energy, so counts and shares are approximate.", "A shell's centre is the mean energy of the middle 80% of its filled states, over all its element's atoms, and its marks are the means around their 10% and 90% points. Its count includes its share of the bonds, so a formally empty shell has one too.", "Energies are from the Fermi level, and states are counted down to −12 eV, or −17 for Sb 5s and Sb 5p. A shell may have gaps between its marks, so its centre is a mean and needn't be a level. Weight in a distant band can pull a mark far out, and the centre too.", "Densities of states are of both spins, and are converged to about 5%, except beside narrow peaks and in dips. Those at the Fermi level are averaged over about 0.1 eV, so beside a steep edge they take in its tail.", "The rest of the states lies in shells that aren't named, such as most elements' outer s, or in no orbital, as between the atoms. Most metals' empty p shells aren't projected on, so their neighbours' counts and shares take in part of that weight.", "The empty d shell of Sr is projected on for the shares, and not for the counts.", "The d shell of Sr is wide enough to take in part of the neighbours' states, so its weight at the Fermi level can be too high.", "These states are calculated without spin–orbit coupling, which would split Pt 5d and Sb 5p."], "values": {"filled_shells": {"Pt 5d": {"electrons_per_atom": 9.2, "centre_eV": -3.46, "lower_mark_eV": -5.2, "upper_mark_eV": -1.5}, "Cu 3d": {"electrons_per_atom": 9.8, "centre_eV": -2.28, "lower_mark_eV": -3.7, "upper_mark_eV": -1.3}, "Sb 5s": {"electrons_per_atom": 1.7, "centre_eV": -10.22, "lower_mark_eV": -11.3, "upper_mark_eV": -3.9}, "Sb 5p": {"electrons_per_atom": 3.7, "centre_eV": -3.95, "lower_mark_eV": -6.2, "upper_mark_eV": -0.7}}, "states_at_the_fermi_level_per_eV_per_atom": 0.38, "mean_states_per_eV_per_atom_in_ranges_from_the_fermi_level": {"−1.5 to 0 eV": 0.59, "−0.3 to 0 eV": 0.39, "0 to 0.3 eV": 0.38, "0 to 1.5 eV": 0.34}, "shares_at_the_fermi_level_percent": {"Pt 5d": 33, "Sb 5p": 31, "Sr 4d": 17, "Cu 3d": 3, "Sb 5s": 3, "the rest": 13}, "states_at_the_fermi_level_per_eV_per_atom_of_its_element": {"Sr 4d": 0.32, "Pt 5d": 0.32, "Cu 3d": 0.12, "Sb 5s": 0.036, "Sb 5p": 0.4}}, "structure": {"cell": {"a": 4.595, "c": 10.443}, "sites": [["Sr", "2g", 0, 0.5, 0.2557], ["Pt", "1a", 0, 0, 0], ["Pt", "1b", 0.5, 0.5, 0], ["Pt", "2g", 0, 0.5, 0.6189], ["Cu", "1c", 0.5, 0.5, 0.5], ["Sb", "1d", 0, 0, 0.5], ["Sb", "2g", 0, 0.5, 0.8682]], "relaxed_in": "r²SCAN", "starting_structure": "a calculated one from the Alexandria database"}, "ground_state": {"method": "r²SCAN", "program": "our DFT code", "energy_above_hull_meV_per_atom": 5, "magnetic_order": "none"}, "notes_on_the_results": {"notes": ["Within 1.5 eV of the Fermi level the density of states, per eV and atom and averaged over about 0.1 eV, is highest (0.84) at the lower end of that range. Within 1.5 eV of the Fermi level it is lowest (0.27) at +0.85 eV."]}, "run_times": {"this_property": ["Our DFT code, r²SCAN single point with density of states, 2 runs (10 atoms, 256 k-points, 1,372-point k-mesh for the density of states): 44 to 45 s each on 16 vCPUs (AMD EPYC).", "Of these, the runs added for the analysis of the shells (methods run: r²SCAN) used 12 vCPU-minutes.", "Of these, the runs added for the analysis of the Fermi level (methods run: r²SCAN) used 12 vCPU-minutes.", "A calculation may also rest on runs that weren't added for it."]}}